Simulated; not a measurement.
{"formula": "Sr6HfO8", "space_group": "Fm-3m", "property": "surface energy and band edges", "of": {"face": "(1 0 0)", "terminations": ["O, with Sr4O2 at 0.41 Å beneath it as cut", "Sr2HfO4, with O at 2.12 Å beneath it as cut"]}, "method": {"name": "r²SCAN on a slab, with HSE06 for the band edges that are marked so", "program": "dft", "known_error": "In our tests on ten faces, ionisation energies were on average 0.4 eV off in HSE06 and 0.8 in r²SCAN, and up to 1.1 and 1.7 too low (MgO), and seven faces' affinities 0.3 and 0.4 eV off on average, and up to 0.9 and 1.2; the surface energy is untested."}, "notes": ["The band edges are the crystal's own, and leave out the face's states in the gap, which either side may hold.", "The cut breaks 11.7 Sr–O (2.53 to 2.57 Å) and 1.9 Hf–O (2.13 Å) bonds per nm², for the two new faces together.", "The slab's two sides differ, so its energy and stress are their means, and any pair of numbers is in the order of the terminations.", "The slab is bare and stoichiometric. A learned potential (PET-OMat) chose its cut and starting positions, from which r²SCAN relaxed it, with its middle held. A reconstruction may have been missed.", "The values leave out spin–orbit coupling.", "The remaining notes are on the crystal's structure and ground state.", "The gap in r²SCAN is typically 20 to 30% too narrow, by our tests."], "caution": "Some of these results are doubtful; see the notes after them.", "structure": {"cell": {"a": 10.132}, "sites": [["Sr", "24d", 0, 0.25, 0.25], ["Hf", "4a", 0, 0, 0], ["O", "8c", 0.25, 0.25, 0.25], ["O", "24e", 0.2098, 0, 0]], "relaxed_in": "r²SCAN", "starting_structure": "a calculated one, made by putting other elements into a structure from the Materials Project or the Crystallography Open Database and relaxing it with the learned potential PET-OMat", "slab": {"atoms": 60, "thickness_A": 20.3, "surface_cell": {"a": 7.16, "b": 7.16, "gamma": 90.0}}}, "values": {"mean_surface_energy_J_per_m2": 0.66, "ionisation_energy_eV": [4.17, 4.59], "electron_affinity_eV": [0.03, 0.45], "ionisation_energy_hse06_eV": [4.81, 5.24], "electron_affinity_hse06_eV": [-0.31, 0.12], "filled_surface_states_above_valence_top_eV": 0.41, "empty_surface_states_below_conduction_bottom_eV": 0.76, "mean_tensile_surface_stress_averaged_over_directions_N_per_m": 1.1, "outer_atoms_move_out_from_slab_middle_A": [{"O": -0.26}, {"Sr": 0.12, "Hf": -0.28, "O": -0.09}]}, "ground_state": {"method": "r²SCAN", "program": "dft", "energy_above_hull_meV_per_atom": 24, "magnetic_order": "none"}, "notes_on_the_results": {"notes": ["The lowest of the face's empty states lies only 0.79 eV under the lower of the two vacuum levels. If it's on that side, it may reach well outside the face."]}, "run_times": {"this_property": ["The learned potential PET-OMat, first guess at the structure, which DFT may not use (15 atoms): 9 s on 4 vCPUs (AMD EPYC).", "The learned potential PET-OMat, screening and relaxations of candidate slabs, 2 runs (at most 128 atoms): 49 s (1 face) and 2.3 min (7 faces) on 16 vCPUs (AMD EPYC).", "r²SCAN single point, 10 runs (cell with vacuum): from 13 s (60 atoms, 9 k-points) to 50 s (120 atoms, 4 k-points) on 16 vCPUs (AMD EPYC), summing to 5.1 min.", "r²SCAN single point, 4 runs: from 11 s (15 atoms, 45 k-points) to 31 s (45 atoms, 4 k-points, cell with vacuum) on 4 vCPUs (AMD EPYC), summing to 90 s.", "r²SCAN relaxation in a fixed cell, 6 runs (cell with vacuum): from 17 s (45 atoms, 9 k-points, 7 steps) to 86 s (120 atoms, 4 k-points, 6 steps) on 16 vCPUs (AMD EPYC), summing to 4.6 min.", "r²SCAN single point with band energies, 3 runs (bands at 10 k-points, cell with vacuum): from 28 s (60 atoms, 9 k-points) to 2.8 min (120 atoms, 4 k-points) on 16 vCPUs (AMD EPYC), summing to 5.7 min.", "r²SCAN single point with band energies (15 atoms, 3×3×3 k-mesh, bands at 1 k-point): 8 s on 4 vCPUs (AMD EPYC).", "HSE06 single point with band energies (15 atoms, 3×3×3 k-mesh, bands at 1 k-point): 14 s on 16 vCPUs (AMD EPYC).", "HSE06 single point, 3 runs (cell with vacuum): from 6.2 min (45 atoms, 4 k-points) to 28 min (75 atoms, 2 k-points) on 16 vCPUs (AMD EPYC), summing to 55 min.", "Together these used 20 vCPU-hours.", "These runs were for 3 cuts of its faces together."]}}